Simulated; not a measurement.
{"formula": "Y3Mg3IrCu2", "space_group": "P-62m", "property": "orbital make-up of the electronic states", "method": {"name": "r²SCAN, with Löwdin's projections of the states", "program": "our DFT code", "known_error": "In our tests on 61 crystals, our DFT code and VASP agreed within 0.05 eV on a centre and 1 point on a share nine times in ten, but another choice of orbitals often changes a share by 10 to 60% of itself, and typically moves a centre by 0.1 eV, or by 0.3 for an early metal's d and 0.7 for a metal's p."}, "notes": ["Our DFT code projects the states on free atoms' orbitals, made orthogonal by Löwdin's method, and our own script averages over energy, so counts and shares are approximate.", "A shell's centre is the mean energy of the middle 80% of its filled states, over all its element's atoms, and its marks are the means around their 10% and 90% points. Its count includes its share of the bonds, so a formally empty shell has one too.", "Energies are from the Fermi level, and states are counted down to −12 eV, or −17 for Y 4d. A shell may have gaps between its marks, so its centre is a mean and needn't be a level. Weight in a distant band can pull a mark far out, and the centre too.", "Densities of states are of both spins, and are converged to about 5%, except beside narrow peaks and in dips. Those at the Fermi level are averaged over about 0.1 eV, so beside a steep edge they take in its tail.", "The rest of the states lies in shells that aren't named, such as most elements' outer s, or in no orbital, as between the atoms. Most metals' empty p shells aren't projected on, so their neighbours' counts and shares take in part of that weight.", "The d shell of Y is wide enough to take in part of the neighbours' states, so its weight in the filled states and at the Fermi level can be too high.", "These states are calculated without spin–orbit coupling, which would split Ir 5d."], "structure": {"cell": {"a": 7.231, "c": 4.228}, "sites": [["Y", "3f", 0.4046, 0, 0], ["Mg", "3g", 0.7602, 0, 0.5], ["Ir", "1a", 0, 0, 0], ["Cu", "2d", "1/3", "2/3", 0.5]], "relaxed_in": "r²SCAN", "starting_structure": "a calculated one from the Open Quantum Materials Database"}, "values": {"filled_shells": {"Y 4d": {"electrons_per_atom": 2.3, "centre_eV": -1.93, "lower_mark_eV": -4.0, "upper_mark_eV": -0.2}, "Ir 5d": {"electrons_per_atom": 8.5, "centre_eV": -2.45, "lower_mark_eV": -3.3, "upper_mark_eV": -1.4}, "Cu 3d": {"electrons_per_atom": 9.7, "centre_eV": -3.23, "lower_mark_eV": -3.5, "upper_mark_eV": -2.9}}, "states_at_the_fermi_level_per_eV_per_atom": 0.9, "mean_states_per_eV_per_atom_in_ranges_from_the_fermi_level": {"−1.5 to 0 eV": 0.5, "−0.3 to 0 eV": 0.68, "0 to 0.3 eV": 1.0, "0 to 1.5 eV": 0.64}, "shares_at_the_fermi_level_percent": {"Y 4d": 55, "Ir 5d": 5, "Cu 3d": 2, "the rest": 38}, "states_at_the_fermi_level_per_eV_per_atom_of_its_element": {"Y 4d": 1.47, "Ir 5d": 0.41, "Cu 3d": 0.092}}, "ground_state": {"method": "r²SCAN", "program": "our DFT code", "energy_above_hull_meV_per_atom": 31, "magnetic_order": "none"}, "notes_on_the_results": {"notes": ["Within 1.5 eV of the Fermi level the density of states, per eV and atom and averaged over about 0.1 eV, is highest (1.08) at +0.45 eV. It stays above half of that from −0.28 to +0.72 eV. Within 1.5 eV of the Fermi level it is lowest (0.21) at +1.35 eV."]}, "run_times": {"this_property": ["Our DFT code, r²SCAN single point with density of states (9 atoms, 324 k-points, 1,936-point k-mesh for the density of states): 23 s on 16 vCPUs (AMD EPYC)."]}}